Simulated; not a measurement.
{"series": "Core levels of the products of the adsorption of hexyne on amorphous SiO₂", "what_changes": "how the surface is ended", "about": "These values are gathered from the members' own records, and the series may have further members that aren't given here. A pair of members is compared in the methods that have both. The methods disagree on it if two put it in opposite orders, each by more than any stated margin, and it's otherwise too close to tell if one is within that margin. Signs are counted likewise. A percentage is null where the mean size is within the margin. Agreement between methods doesn't show that they're right.", "quantities": [{"quantity": "C 1s binding energy from the clean face's vacuum level, in eV", "methods_and_checks": ["Plane-wave PAW DFT in VASP 6.6.1, as the difference of total energies with and without a core hole, corrected on a surface for the hole's periodic images. Each functional takes the same structure, which r²SCAN+rVV10 in our DFT code relaxed, mostly from a learned potential's proposal. Each element's binding energies are tied to one measured line, so the functionals' agreement on their size shows little, and it's their changes between members that test them. The runs have a frozen core, and on our test molecules r²SCAN's 2p shifts of Al, Si, P and S were on average 6 to 7% larger than all-electron PySCF's, by up to 0.6 eV, and some metals' were off by as large a share or more. A small shift whose initial- and final-state parts nearly cancel can be off by a larger one. A member with unlike atoms of an element gives the sort that its note names. Unless the quantity names an element, that atom can be of another element from one member to the next, as the one that binds comes first. Outside metals each face has its own zero, its vacuum level, so a change of binding energy between faces includes that of their potentials, and spectra wouldn't show it as it stands. Members can differ in their site and coverage, and their own records have the known errors."], "members": [{"member": "amorphous SiO₂ with 4.1 Si–CH₃ per nm²", "note": "1s of C in C6H10, bonded to 2 C, and to Si of the surface; its sort is unchecked against measurements", "r²SCAN": 288.56, "HSE06": 288.65, "PBEsol": 288.71}, {"member": "amorphous SiO₂ with 2.1 OSiMe₃ and 2.1 OH per nm²", "note": "1s of C in C6H10, bonded to 2 C, and to Si of the surface; its sort is unchecked against measurements", "r²SCAN": 288.28, "HSE06": 288.36, "PBEsol": 288.43}, {"member": "dried amorphous SiO₂, with strained, exposed Si and 1.4 free OH per nm²", "note": "1s of C in C6H10, bonded to 2 C, and to O of the surface; its sort is unchecked against measurements", "r²SCAN": 291.92, "HSE06": 292.04, "PBEsol": 291.94}], "agreement": {"margin": 0.1, "all methods": {"on_each_member's_sign": {"agree": 3, "disagree": 0}, "on_each_pair's_order": {"agree": 3, "disagree": 0}}, "HSE06 against r²SCAN": {"on_each_member's_sign": {"agree": 3, "disagree": 0}, "on_each_pair's_order": {"agree": 3, "disagree": 0}, "mean_difference": 0.0967, "mean_absolute_difference_as_percent_of_the_mean_size": 0.0, "mean_absolute_difference_in_changes_between_members_as_percent_of_their_mean_size": 1.1}, "PBEsol against r²SCAN": {"on_each_member's_sign": {"agree": 3, "disagree": 0}, "on_each_pair's_order": {"agree": 3, "disagree": 0}, "mean_difference": 0.107, "mean_absolute_difference_as_percent_of_the_mean_size": 0.0, "mean_absolute_difference_in_changes_between_members_as_percent_of_their_mean_size": 3.6}}}, {"quantity": "shift from free hexyne's C bonded to 2 C, in eV", "methods_and_checks": ["Plane-wave PAW DFT in VASP 6.6.1, as the difference of total energies with and without a core hole, corrected on a surface for the hole's periodic images. Each functional takes the same structure, which r²SCAN+rVV10 in our DFT code relaxed, mostly from a learned potential's proposal. Each element's binding energies are tied to one measured line, so the functionals' agreement on their size shows little, and it's their changes between members that test them. The runs have a frozen core, and on our test molecules r²SCAN's 2p shifts of Al, Si, P and S were on average 6 to 7% larger than all-electron PySCF's, by up to 0.6 eV, and some metals' were off by as large a share or more. A small shift whose initial- and final-state parts nearly cancel can be off by a larger one. A member with unlike atoms of an element gives the sort that its note names. Unless the quantity names an element, that atom can be of another element from one member to the next, as the one that binds comes first. Outside metals each face has its own zero, its vacuum level, so a change of binding energy between faces includes that of their potentials, and spectra wouldn't show it as it stands. Members can differ in their site and coverage, and their own records have the known errors."], "members": [{"member": "amorphous SiO₂ with 4.1 Si–CH₃ per nm²", "note": "1s of C in C6H10, bonded to 2 C, and to Si of the surface; counted from free hexyne's C bonded to 2 C; its sort is unchecked against measurements", "r²SCAN": -1.24, "HSE06": -1.24, "PBEsol": -1.22}, {"member": "amorphous SiO₂ with 2.1 OSiMe₃ and 2.1 OH per nm²", "note": "1s of C in C6H10, bonded to 2 C, and to Si of the surface; counted from free hexyne's C bonded to 2 C; its sort is unchecked against measurements", "r²SCAN": -1.52, "HSE06": -1.54, "PBEsol": -1.5}, {"member": "dried amorphous SiO₂, with strained, exposed Si and 1.4 free OH per nm²", "note": "1s of C in C6H10, bonded to 2 C, and to O of the surface; counted from free hexyne's C bonded to 2 C; its sort is unchecked against measurements", "r²SCAN": 2.11, "HSE06": 2.15, "PBEsol": 2.01}], "agreement": {"margin": 0.1, "all methods": {"on_each_member's_sign": {"agree": 3, "disagree": 0}, "on_each_pair's_order": {"agree": 3, "disagree": 0}}, "HSE06 against r²SCAN": {"on_each_member's_sign": {"agree": 3, "disagree": 0}, "on_each_pair's_order": {"agree": 3, "disagree": 0}, "mean_difference": 0.00667, "mean_absolute_difference_as_percent_of_the_mean_size": 1.2, "mean_absolute_difference_in_changes_between_members_as_percent_of_their_mean_size": 1.7}, "PBEsol against r²SCAN": {"on_each_member's_sign": {"agree": 3, "disagree": 0}, "on_each_pair's_order": {"agree": 3, "disagree": 0}, "mean_difference": -0.02, "mean_absolute_difference_as_percent_of_the_mean_size": 2.9, "mean_absolute_difference_in_changes_between_members_as_percent_of_their_mean_size": 3.3}}}, {"quantity": "shift from free hexyne's C bonded to 2 H and 2 C, in eV", "methods_and_checks": ["Plane-wave PAW DFT in VASP 6.6.1, as the difference of total energies with and without a core hole, corrected on a surface for the hole's periodic images. Each functional takes the same structure, which r²SCAN+rVV10 in our DFT code relaxed, mostly from a learned potential's proposal. Each element's binding energies are tied to one measured line, so the functionals' agreement on their size shows little, and it's their changes between members that test them. The runs have a frozen core, and on our test molecules r²SCAN's 2p shifts of Al, Si, P and S were on average 6 to 7% larger than all-electron PySCF's, by up to 0.6 eV, and some metals' were off by as large a share or more. A small shift whose initial- and final-state parts nearly cancel can be off by a larger one. A member with unlike atoms of an element gives the sort that its note names. Unless the quantity names an element, that atom can be of another element from one member to the next, as the one that binds comes first. Outside metals each face has its own zero, its vacuum level, so a change of binding energy between faces includes that of their potentials, and spectra wouldn't show it as it stands. Members can differ in their site and coverage, and their own records have the known errors."], "members": [{"member": "amorphous SiO₂ with 4.1 Si–CH₃ per nm²", "note": "1s of C in C6H10, bonded to 2 H and 2 C; counted from free hexyne's C bonded to 2 H and 2 C; its sort is unchecked against measurements", "r²SCAN": -1.86, "HSE06": -1.84, "PBEsol": -1.88}, {"member": "amorphous SiO₂ with 2.1 OSiMe₃ and 2.1 OH per nm²", "note": "1s of C in C6H10, bonded to 2 H and 2 C; counted from free hexyne's C bonded to 2 H and 2 C; its sort is unchecked against measurements", "r²SCAN": -1.72, "HSE06": -1.69, "PBEsol": -1.7}, {"member": "dried amorphous SiO₂, with strained, exposed Si and 1.4 free OH per nm²", "note": "1s of C in C6H10, bonded to 2 H and 2 C; counted from free hexyne's C bonded to 2 H and 2 C; its sort is unchecked against measurements", "r²SCAN": -0.69, "HSE06": -0.64, "PBEsol": -0.68}], "agreement": {"margin": 0.1, "all methods": {"on_each_member's_sign": {"agree": 3, "disagree": 0}, "on_each_pair's_order": {"agree": 3, "disagree": 0}}, "HSE06 against r²SCAN": {"on_each_member's_sign": {"agree": 3, "disagree": 0}, "on_each_pair's_order": {"agree": 3, "disagree": 0}, "mean_difference": 0.0333, "mean_absolute_difference_as_percent_of_the_mean_size": 2.3, "mean_absolute_difference_in_changes_between_members_as_percent_of_their_mean_size": 2.6}, "PBEsol against r²SCAN": {"on_each_member's_sign": {"agree": 3, "disagree": 0}, "on_each_pair's_order": {"agree": 3, "disagree": 0}, "mean_difference": 0.00333, "mean_absolute_difference_as_percent_of_the_mean_size": 1.2, "mean_absolute_difference_in_changes_between_members_as_percent_of_their_mean_size": 3.4}}}, {"quantity": "shift from free hexyne's C bonded to 3 H and C, in eV", "methods_and_checks": ["Plane-wave PAW DFT in VASP 6.6.1, as the difference of total energies with and without a core hole, corrected on a surface for the hole's periodic images. Each functional takes the same structure, which r²SCAN+rVV10 in our DFT code relaxed, mostly from a learned potential's proposal. Each element's binding energies are tied to one measured line, so the functionals' agreement on their size shows little, and it's their changes between members that test them. The runs have a frozen core, and on our test molecules r²SCAN's 2p shifts of Al, Si, P and S were on average 6 to 7% larger than all-electron PySCF's, by up to 0.6 eV, and some metals' were off by as large a share or more. A small shift whose initial- and final-state parts nearly cancel can be off by a larger one. A member with unlike atoms of an element gives the sort that its note names. Unless the quantity names an element, that atom can be of another element from one member to the next, as the one that binds comes first. Outside metals each face has its own zero, its vacuum level, so a change of binding energy between faces includes that of their potentials, and spectra wouldn't show it as it stands. Members can differ in their site and coverage, and their own records have the known errors."], "members": [{"member": "amorphous SiO₂ with 4.1 Si–CH₃ per nm²", "note": "1s of C in C6H10, bonded to 3 H and C; counted from free hexyne's C bonded to 3 H and C; its sort is unchecked against measurements", "r²SCAN": -1.24, "HSE06": -1.26, "PBEsol": -1.3}, {"member": "amorphous SiO₂ with 2.1 OSiMe₃ and 2.1 OH per nm²", "note": "1s of C in C6H10, bonded to 3 H and C; counted from free hexyne's C bonded to 3 H and C; its sort is unchecked against measurements", "r²SCAN": -1.06, "HSE06": -1.07, "PBEsol": -1.1}, {"member": "dried amorphous SiO₂, with strained, exposed Si and 1.4 free OH per nm²", "note": "1s of C in C6H10, bonded to 3 H and C; counted from free hexyne's C bonded to 3 H and C; its sort is unchecked against measurements", "r²SCAN": -0.15, "HSE06": -0.15, "PBEsol": -0.2}], "agreement": {"margin": 0.1, "all methods": {"on_each_member's_sign": {"agree": 3, "disagree": 0}, "on_each_pair's_order": {"agree": 3, "disagree": 0}}, "HSE06 against r²SCAN": {"on_each_member's_sign": {"agree": 3, "disagree": 0}, "on_each_pair's_order": {"agree": 3, "disagree": 0}, "mean_difference": -0.01, "mean_absolute_difference_as_percent_of_the_mean_size": 1.2, "mean_absolute_difference_in_changes_between_members_as_percent_of_their_mean_size": 1.8}, "PBEsol against r²SCAN": {"on_each_member's_sign": {"agree": 3, "disagree": 0}, "on_each_pair's_order": {"agree": 3, "disagree": 0}, "mean_difference": -0.05, "mean_absolute_difference_as_percent_of_the_mean_size": 6.1, "mean_absolute_difference_in_changes_between_members_as_percent_of_their_mean_size": 1.8}}}, {"quantity": "shift from the substrate's own line, of a surface atom that the species has changed, in eV", "methods_and_checks": ["Plane-wave PAW DFT in VASP 6.6.1, as the difference of total energies with and without a core hole, corrected on a surface for the hole's periodic images. Each functional takes the same structure, which r²SCAN+rVV10 in our DFT code relaxed, mostly from a learned potential's proposal. Each element's binding energies are tied to one measured line, so the functionals' agreement on their size shows little, and it's their changes between members that test them. The runs have a frozen core, and on our test molecules r²SCAN's 2p shifts of Al, Si, P and S were on average 6 to 7% larger than all-electron PySCF's, by up to 0.6 eV, and some metals' were off by as large a share or more. A small shift whose initial- and final-state parts nearly cancel can be off by a larger one. A member with unlike atoms of an element gives the sort that its note names. Unless the quantity names an element, that atom can be of another element from one member to the next, as the one that binds comes first. Outside metals each face has its own zero, its vacuum level, so a change of binding energy between faces includes that of their potentials, and spectra wouldn't show it as it stands. Members can differ in their site and coverage, and their own records have the known errors."], "members": [{"member": "amorphous SiO₂ with 4.1 Si–CH₃ per nm²", "note": "2p3/2 of surface Si bonded to 3 O, and to C of the species; its sort is unchecked against measurements", "r²SCAN": -0.89, "HSE06": -0.85, "PBEsol": -0.82}, {"member": "amorphous SiO₂ with 2.1 OSiMe₃ and 2.1 OH per nm²", "note": "2p3/2 of surface Si bonded to O and 2 C, and to C of the species; its sort is unchecked against measurements", "r²SCAN": -2.82, "HSE06": -2.83, "PBEsol": -2.64}, {"member": "dried amorphous SiO₂, with strained, exposed Si and 1.4 free OH per nm²", "note": "1s of surface O bonded to Si, and to C of the species; its sort is unchecked against measurements", "r²SCAN": 0.01, "HSE06": 0.01, "PBEsol": 0.06}], "agreement": {"margin": 0.1, "all methods": {"on_each_member's_sign": {"agree": 2, "disagree": 0, "too_close_to_tell": 1}, "on_each_pair's_order": {"agree": 3, "disagree": 0}}, "HSE06 against r²SCAN": {"on_each_member's_sign": {"agree": 2, "disagree": 0, "too_close_to_tell": 1}, "on_each_pair's_order": {"agree": 3, "disagree": 0}, "mean_difference": 0.01, "mean_absolute_difference_as_percent_of_the_mean_size": 1.3, "mean_absolute_difference_in_changes_between_members_as_percent_of_their_mean_size": 1.8}, "PBEsol against r²SCAN": {"on_each_member's_sign": {"agree": 2, "disagree": 0, "too_close_to_tell": 1}, "on_each_pair's_order": {"agree": 3, "disagree": 0}, "mean_difference": 0.1, "mean_absolute_difference_as_percent_of_the_mean_size": 8.1, "mean_absolute_difference_in_changes_between_members_as_percent_of_their_mean_size": 4.6}}}]}